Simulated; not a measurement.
{"material": "amorphous Ti₀.₆Sc₀.₄O₁.₈ on monolayer WS₂", "family": "amorphous insulators on monolayer channels", "design": {"channel": "WS2", "host": "Ti", "guest": "Sc", "share": 0.4, "nitrogen": 0}, "what": "one cell of amorphous Ti₀.₆Sc₀.₄O₁.₈", "formula": "Sc16Ti24O72", "method": "Quenched from the melt with the learned potential PET-MAD, which also gave the vibrations, and relaxed with its cell in r²SCAN (our DFT code). The gap with vibrations is from one snapshot, so its difference from the gap at rest is noisy. A gap is at Γ. It passes over one filled level for every 20 anions, and up to as many empty ones that are spread over fewer than ten atoms. The optical permittivity is from r²SCAN in VASP.", "check_against_measurements": {"summary": "This method failed its check, against 20 barriers for holes by photoemission on MoS₂ and WS₂ of one or more layers. A change of insulator was 1.31 eV off (root mean square), where 0.5 was allowed and predicting no change gives 1.28. The values were 1.0 eV off, and the worst, one each of TiO₂ and ZnO, 2.5 eV. Three changes of channel on silica were 0.95 eV off, against 0.57. Six conduction edges by internal photoemission were from 0.4 eV too low to 1.4 eV too high. These figures are from before hydrogen was tethered to the anions in the melt. The channel's gap, which the barrier for electrons subtracts, is unchecked, as are the density, the permittivity and the bonds.", "properties": {}}, "caveats": ["By our own rule, a cell is partly crystallised if its cations' strongest Bragg peak is over half a perfect crystal's. Glassy ones have 0.15 to 0.4 of it, and some lie between.", "The hybrid's gaps of these glasses can miss those of real films by about 2 eV either way. Silica's is 9.9 eV against a measured 8.9 (Afanas'ev and Stesmans, 2000)."], "quench_ps": 13.8, "partly_crystallised": false, "density_g_cm3": 3.101, "optical_permittivity_zz": 3.867, "gap_ev": {"r2scan": 3.782, "hse06": 4.769, "dielectric_dependent_pbe0": 5.623, "dielectric_dependent_pbe0_with_vibrations": 5.302}, "cations": {"Sc": {"anions_around": 5.875, "median_bond_angstrom": 2.108}, "Ti": {"anions_around": 4.917, "median_bond_angstrom": 1.885}}, "largest_force_left_ev_angstrom": 0.053, "structure_from_learned_potential": {"lattice_angstrom": [[11.77, 0.0, 0.0], [0.0, 11.77, 0.0], [0.0, 0.0, 11.77]], "sites_fractional": [["O", 0.8679, 0.7469, 0.86], ["O", 0.347, 0.5916, 0.3928], ["O", 0.2842, 0.5013, 0.1977], ["O", 0.0977, 0.4495, 0.9211], ["Ti", 0.3225, 0.6485, 0.2412], ["Ti", 0.6358, 0.0872, 0.8428], ["Sc", 0.7964, 0.9891, 0.6477], ["Ti", 0.6843, 0.5027, 0.0274], ["O", 0.4131, 0.3074, 0.3739], ["O", 0.7601, 0.8887, 0.0544], ["O", 0.5834, 0.0442, 0.2782], ["Ti", 0.0609, 0.9097, 0.5521], ["O", 0.1018, 0.0442, 0.467], ["O", 0.6328, 0.3634, 0.0847], ["O", 0.5715, 0.249, 0.859], ["Ti", 0.6814, 0.9389, 0.3862], ["Sc", 0.3673, 0.5576, 0.6378], ["O", 0.1665, 0.7179, 0.8396], ["O", 0.7942, 0.3278, 0.7313], ["Sc", 0.9459, 0.5926, 0.9573], ["O", 0.1689, 0.1388, 0.9795], ["Sc", 0.037, 0.7205, 0.1879], ["O", 0.0559, 0.0471, 0.1724], ["Ti", 0.1436, 0.562, 0.8124], ["O", 0.9107, 0.1085, 0.6607], ["O", 0.2725, 0.5748, 0.9616], ["Ti", 0.2072, 0.1449, 0.422], ["O", 0.3471, 0.7378, 0.1102], ["O", 0.3955, 0.1675, 0.9531], ["O", 0.1626, 0.301, 0.4145], ["O", 0.727, 0.0507, 0.4912], ["O", 0.2605, 0.1782, 0.2574], ["O", 0.182, 0.7015, 0.2879], ["Sc", 0.155, 0.3794, 0.5693], ["O", 0.9654, 0.9619, 0.9892], ["O", 0.6719, 0.8547, 0.2454], ["O", 0.2467, 0.2882, 0.813], ["O", 0.9304, 0.8763, 0.6401], ["O", 0.5009, 0.6882, 0.9702], ["Ti", 0.6658, 0.644, 0.5916], ["Ti", 0.8454, 0.8832, 0.9274], ["Ti", 0.2878, 0.1785, 0.1063], ["O", 0.3557, 0.806, 0.4184], ["Ti", 0.4091, 0.9299, 0.4877], ["O", 0.994, 0.586, 0.7788], ["O", 0.5112, 0.6393, 0.5727], ["O", 0.0733, 0.5686, 0.1014], ["O", 0.9132, 0.7124, 0.0654], ["Ti", 0.1914, 0.4823, 0.0619], ["O", 0.6914, 0.5035, 0.6494], ["Ti", 0.5215, 0.7442, 0.1037], ["Sc", 0.6242, 0.3857, 0.755], ["Ti", 0.2504, 0.7503, 0.9759], ["O", 0.7676, 0.9819, 0.8323], ["O", 0.0629, 0.7674, 0.4773], ["O", 0.2579, 0.6882, 0.5925], ["O", 0.8882, 0.656, 0.2925], ["Ti", 0.1895, 0.6689, 0.4557], ["Sc", 0.2841, 0.4232, 0.3638], ["O", 0.8081, 0.8538, 0.4306], ["Ti", 0.1343, 0.2769, 0.9182], ["Ti", 0.6541, 0.1899, 0.5473], ["O", 0.2046, 0.4899, 0.6973], ["Sc", 0.4981, 0.7053, 0.4128], ["O", 0.9332, 0.8585, 0.2235], ["O", 0.673, 0.1167, 0.6907], ["O", 0.1604, 0.8965, 0.6553], ["Ti", 0.6536, 0.9951, 0.1472], ["O", 0.9987, 0.2405, 0.8565], ["O", 0.1998, 0.3234, 0.0677], ["O", 0.5263, 0.901, 0.0777], ["Ti", 0.3985, 0.2981, 0.8514], ["Sc", 0.4205, 0.9899, 0.973], ["O", 0.3071, 0.876, 0.9043], ["O", 0.1448, 0.5217, 0.4616], ["Sc", 0.1388, 0.984, 0.043], ["O", 0.447, 0.2157, 0.1508], ["O", 0.4428, 0.4299, 0.7599], ["O", 0.6203, 0.1065, 0.0212], ["Ti", 0.8415, 0.7019, 0.4276], ["Sc", 0.4444, 0.1473, 0.3107], ["Ti", 0.9197, 0.9886, 0.1493], ["Sc", 0.7885, 0.7485, 0.1713], ["Sc", 0.8305, 0.4228, 0.5834], ["Sc", 0.4423, 0.5516, 0.8914], ["O", 0.5221, 0.0002, 0.8327], ["O", 0.3355, 0.4134, 0.5386], ["O", 0.388, 0.9123, 0.632], ["O", 0.5196, 0.1501, 0.4726], ["Sc", 0.2911, 0.8044, 0.7235], ["O", 0.6852, 0.6624, 0.4328], ["O", 0.5451, 0.2945, 0.6227], ["Ti", 0.5417, 0.2516, 0.0323], ["O", 0.9904, 0.3459, 0.6185], ["O", 0.6169, 0.5013, 0.8896], ["O", 0.3361, 0.0441, 0.4028], ["O", 0.4237, 0.3817, 0.9743], ["Sc", 0.8989, 0.7168, 0.6972], ["O", 0.7312, 0.7584, 0.6647], ["O", 0.4872, 0.6728, 0.2471], ["O", 0.2843, 0.1963, 0.5594], ["O", 0.8285, 0.4862, 0.9958], ["Ti", 0.9254, 0.2446, 0.722], ["O", 0.1386, 0.8064, 0.0625], ["O", 0.8665, 0.6063, 0.5538], ["Ti", 0.4163, 0.2747, 0.5297], ["O", 0.6661, 0.642, 0.1081], ["O", 0.3022, 0.0212, 0.0988], ["O", 0.7889, 0.0601, 0.196], ["O", 0.5617, 0.8742, 0.4585], ["O", 0.7471, 0.3022, 0.501], ["O", 0.3804, 0.6561, 0.7746]]}, "structure_after_r2scan": {"lattice_angstrom": [[11.87, 0.058, -0.092], [0.058, 11.069, -0.063], [-0.092, -0.063, 12.309]], "sites_fractional": [["O", 0.8625, 0.7314, 0.8587], ["O", 0.3457, 0.5837, 0.379], ["O", 0.2763, 0.4944, 0.1931], ["O", 0.0997, 0.4417, 0.9196], ["Ti", 0.3133, 0.6507, 0.2378], ["Ti", 0.6368, 0.0654, 0.8461], ["Sc", 0.7865, 0.9544, 0.6577], ["Ti", 0.6945, 0.5091, 0.0188], ["O", 0.4458, 0.3193, 0.3957], ["O", 0.748, 0.8903, 0.0561], ["O", 0.6003, 0.0537, 0.2946], ["Ti", 0.0502, 0.933, 0.5964], ["O", 0.1014, 0.0625, 0.5067], ["O", 0.654, 0.3629, 0.0753], ["O", 0.5783, 0.2411, 0.8559], ["Ti", 0.6744, 0.9364, 0.3886], ["Sc", 0.3557, 0.5583, 0.652], ["O", 0.1218, 0.6883, 0.88], ["O", 0.7956, 0.3075, 0.7099], ["Sc", 0.957, 0.6045, 0.9545], ["O", 0.1552, 0.1041, 0.9195], ["Sc", 0.0391, 0.7298, 0.1881], ["O", 0.0508, 0.0858, 0.161], ["Ti", 0.1183, 0.5435, 0.8027], ["O", 0.9247, 0.0692, 0.6511], ["O", 0.2863, 0.5681, 0.9764], ["Ti", 0.2127, 0.1429, 0.4521], ["O", 0.3414, 0.7406, 0.1102], ["O", 0.4092, 0.164, 0.9629], ["O", 0.1741, 0.3012, 0.4177], ["O", 0.7271, 0.0296, 0.5064], ["O", 0.3079, 0.245, 0.2472], ["O", 0.1805, 0.7167, 0.2874], ["Sc", 0.1361, 0.4135, 0.5475], ["O", 0.9561, 0.9695, 0.9996], ["O", 0.6804, 0.8606, 0.2453], ["O", 0.269, 0.2821, 0.8109], ["O", 0.9267, 0.8411, 0.6482], ["O", 0.4989, 0.7074, 0.9743], ["Ti", 0.6468, 0.6458, 0.5866], ["Ti", 0.8458, 0.8686, 0.9447], ["Ti", 0.3242, 0.2005, 0.1067], ["O", 0.3469, 0.8107, 0.4273], ["Ti", 0.413, 0.946, 0.4857], ["O", 0.9749, 0.5544, 0.7621], ["O", 0.4965, 0.6363, 0.5766], ["O", 0.0794, 0.5749, 0.0944], ["O", 0.9132, 0.7319, 0.058], ["Ti", 0.1937, 0.4755, 0.0556], ["O", 0.6985, 0.513, 0.6574], ["Ti", 0.5144, 0.7495, 0.111], ["Sc", 0.6336, 0.3852, 0.7582], ["Ti", 0.2356, 0.7434, 0.9818], ["O", 0.7689, 0.9628, 0.8384], ["O", 0.0903, 0.8149, 0.4913], ["O", 0.2641, 0.7026, 0.5983], ["O", 0.8812, 0.6503, 0.282], ["Ti", 0.1984, 0.7073, 0.459], ["Sc", 0.2991, 0.4039, 0.3492], ["O", 0.801, 0.8337, 0.4261], ["Ti", 0.1463, 0.2571, 0.8929], ["Ti", 0.6477, 0.1701, 0.5578], ["O", 0.196, 0.4864, 0.6899], ["Sc", 0.4825, 0.6908, 0.4112], ["O", 0.9352, 0.8748, 0.2204], ["O", 0.6672, 0.0918, 0.6965], ["O", 0.1503, 0.9116, 0.6974], ["Ti", 0.6579, 0.0053, 0.1532], ["O", 0.0189, 0.2538, 0.8059], ["O", 0.2097, 0.3024, 0.0436], ["O", 0.5164, 0.9165, 0.0984], ["Ti", 0.4145, 0.2966, 0.8544], ["Sc", 0.4139, 0.9785, 0.9768], ["O", 0.2912, 0.8707, 0.9084], ["O", 0.1327, 0.5573, 0.4614], ["Sc", 0.1326, 0.9997, 0.043], ["O", 0.4882, 0.201, 0.1521], ["O", 0.4498, 0.4328, 0.7662], ["O", 0.6397, 0.1008, 0.0098], ["Ti", 0.8199, 0.6768, 0.4141], ["Sc", 0.4578, 0.1608, 0.3172], ["Ti", 0.9201, 0.0131, 0.1476], ["Sc", 0.7901, 0.7501, 0.1678], ["Sc", 0.8187, 0.4112, 0.5698], ["Sc", 0.446, 0.5621, 0.8959], ["O", 0.5187, 0.9768, 0.8475], ["O", 0.3278, 0.4171, 0.5394], ["O", 0.387, 0.928, 0.6228], ["O", 0.5121, 0.1229, 0.4873], ["Sc", 0.2975, 0.8257, 0.7227], ["O", 0.6643, 0.6371, 0.4344], ["O", 0.5477, 0.2924, 0.6301], ["Ti", 0.5607, 0.2476, 0.0279], ["O", 0.9784, 0.3365, 0.5858], ["O", 0.6238, 0.5086, 0.886], ["O", 0.3308, 0.053, 0.3861], ["O", 0.4399, 0.3845, 0.976], ["Sc", 0.8728, 0.6879, 0.6984], ["O", 0.715, 0.7715, 0.6545], ["O", 0.4783, 0.6829, 0.2488], ["O", 0.3019, 0.1821, 0.5687], ["O", 0.8377, 0.494, 0.9927], ["Ti", 0.9323, 0.2282, 0.6912], ["O", 0.1367, 0.8181, 0.0722], ["O", 0.8639, 0.5948, 0.5389], ["Ti", 0.421, 0.2827, 0.5419], ["O", 0.6616, 0.6448, 0.1087], ["O", 0.2944, 0.0428, 0.0994], ["O", 0.7859, 0.0875, 0.1841], ["O", 0.5542, 0.8651, 0.4505], ["O", 0.7286, 0.2866, 0.4958], ["O", 0.3614, 0.6639, 0.7864]]}, "run_times": ["r²SCAN and HSE06 on the channel in our DFT code, 2 runs (3 to 12 atoms): 22 to 28 s each on 16 vCPUs (AMD EPYC, Intel Xeon).", "melt, quench and vibrations of the glass with PET-MAD, 6 runs (112 atoms): 1,436 to 2,249 s each on 4 vCPUs (AMD EPYC, Intel Xeon).", "r²SCAN relaxation of the glass in our DFT code, 6 runs (112 atoms): 162 to 376 s each on 16 vCPUs (AMD EPYC, Intel Xeon).", "levels of the glass in our DFT code, once with HSE06 and twice with dielectric-dependent PBE0, 6 runs (112 atoms): 349 to 673 s each on 16 vCPUs (AMD EPYC, Intel Xeon).", "melt and quench of the film with PET-MAD, 16 runs (124 atoms): 1,989 to 2,573 s each on 4 vCPUs (AMD EPYC).", "relaxation of the sheet on the film with PET-MAD and D3, 16 runs (160 atoms): 402 to 742 s each on 4 vCPUs (AMD EPYC).", "r²SCAN+rVV10 relaxation of the stack in our DFT code, 16 runs (160 atoms): 51 to 169 s each on 16 vCPUs (AMD EPYC, Intel Xeon)."]}